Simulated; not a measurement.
{"formula": "BeCN2", "space_group": "I-4m2", "property": "point defect", "of": {"defect": "P on N's site"}, "method": {"name": "r²SCAN supercell at one k-point, searched from several starting structures in PBEsol, corrected for its size, and set against HSE06's band edges", "program": "VASP 6.6.1, with our DFT code for the band edges and the permittivity, and pydefect 0.10.1 for the correction", "known_error": "This sort of defect wasn't checked systematically, but donors' levels deeper than 0.1 eV were 0.4 eV from measured ones on average, and anion vacancies' 0.6 eV, and localised holes were up to 0.8 eV too deep; formation energies were 0.5 eV off for Schottky and Frenkel pairs, nearly all in halides, and a like calculation of neutral oxygen vacancies was 0.8 eV off."}, "notes": ["Charges from +2 to −4 were calculated, in a supercell of 80 atoms whose images lie 9.5 Å apart. There, at one mean-value k-point, away from Γ, VASP relaxed 19 defect structures with PBEsol, and then, with r²SCAN, the best at each charge that the defect held. A relaxation stops, often at its first step in the second functional, once it is predicted to gain under 4 meV more in the first or 8 meV in the second, and that gain is counted. One that runs out of steps may have up to 50 meV left. The size correction (after Kumagai and Oba) uses a static permittivity of 4.4 to 10.4 by axis.", "The remaining notes are on the crystal's structure and ground state.", "The gap in r²SCAN is typically 20 to 30% too narrow, by our tests."], "caution": "Some of these results are doubtful; see the notes after them.", "structure": {"cell": {"a": 2.97, "c": 8.571}, "sites": [["Be", "2a", 0, 0, 0], ["C", "2c", 0, 0.5, 0.25], ["N", "4f", 0, 0.5, 0.1076]], "relaxed_in": "r²SCAN", "starting_structure": "a calculated one from the Alexandria database"}, "values": {"host_band_gap_eV": 5.01, "stable_charges": [2, 1, 0, -2], "further_charges_may_be_stable": true, "transition_levels": [{"charges": "+2/+1", "above_valence_band_eV": null, "below_conduction_band_eV": null}, {"charges": "+1/0", "above_valence_band_eV": 1.37, "below_conduction_band_eV": 3.63, "kind": "hole localised at the defect"}, {"charges": "0/-2", "above_valence_band_eV": 3.4, "below_conduction_band_eV": 1.61}], "formation_energy_with_fermi_level_at_valence_band_top_eV": {"+2": 4.46, "+1": 4.74, "0": 6.12, "-1": 10.45, "-2": 12.91}, "formation_energy_with_fermi_level_in_mid_gap_eV": 6.12, "growth_for_these_energies": {"chemical_potentials_from_elements_at_0_K_eV": {"P": -2.8, "N": -0.09}, "in_equilibrium_with": ["elemental C", "solid Be₃N₂ from the Materials Project", "solid Be₂PN₃ (structure by analogy)"]}, "unpaired_electrons": {"+2": 0, "+1": 1, "0": 0, "-2": 0}}, "ground_state": {"method": "r²SCAN", "program": "our DFT code", "energy_above_hull_meV_per_atom": 57, "magnetic_order": "none"}, "notes_on_the_results": {"notes": ["Aligned by the mean electrostatic potential, HSE06's valence-band top lies 0.53 eV below r²SCAN's, and its conduction-band bottom 0.35 eV above r²SCAN's, whose gap is 4.12 eV with the supercell's settings. Unless it is said below, a deep level stays put while those edges move, so its depth changes by that edge's shift.", "The level (+2/+1) isn't settled, since if the localised hole comes out too deep, it comes out too near the valence band. The crossing (+2/0) doesn't depend on that, and lies 0.83 eV above the valence-band top. At the level (+1/0) the hole is localised on and around one P (one with 2 Be and 1 C neighbours). Its energy is taken from the orbital that it empties, in the distorted cell with that orbital filled, since r²SCAN would spread it out, and moves with the valence-band top from r²SCAN to HSE06. In our tests holes that spread this far over their neighbours came out 0.2 to 0.3 eV too deep in a cell of the usual size. The level (0/−2) takes more than one electron at once (negative U), and there the charge −1 lies 0.93 eV higher.", "At a charge of 0, it has 1 C at 1.58 Å and 2 Be at 2.10 Å, where N had 1 C at 1.22 Å and 2 Be at 1.75 Å. At a charge of +2, it has 1 C at 1.70 Å, 1 N at 1.82 Å and 2 Be at 2.19 Å, where N had 1 C at 1.22 Å and 2 Be at 1.75 Å, and lies 0.6 Å off the site. At a charge of −2, it has 2 C at 1.76 to 1.92 Å and 2 Be at 2.15 Å, where N had 1 C at 1.22 Å and 2 Be at 1.75 Å, and lies 0.6 Å off the site, and 3 C atoms have moved 0.7 to 0.8 Å off their sites. At a charge of −3, with one unpaired electron and 65% of the atoms' spin on two N and one C, it has 2 C at 1.76 to 1.91 Å and 2 Be at 2.14 Å, where N had 1 C at 1.22 Å and 2 Be at 1.75 Å, and lies 0.6 Å off the site, and 3 C atoms have moved 0.8 Å off their sites. At a charge of +1 the defect has the localised hole. 36% of its orbital is on one P, with 30% in all on three N and 10% on one C nearby. The P's bond to C, of 1.58 Å, lengthens by 0.06 Å, and its 2 bonds to Be, of 2.10 Å, lengthen by 0.04 Å.", "At a charge of −4 it or the atoms near it can rearrange, but the best such structure that was found misses being stable by 0.41 eV where it comes nearest: it has 1 C at 1.61 Å and 2 Be at 2.09 to 2.12 Å, where N had 1 C at 1.22 Å and 2 Be at 1.75 Å, and 4 C atoms have moved 0.7 Å off their sites.", "By these energies the crystal can't form from N₂ at 1000 K and 1 bar (−1.03 eV for N), so the growth that needs the least of that gas is taken, whether or not it is the best.", "The following capture's numbers are only for information, and aren't settled, since the carrier is loosely trapped, and in GaN such a one's emission came out 0.8 eV too low. At a charge of +1 the defect can capture an electron from the conduction-band bottom, which frees 3.63 eV. The atoms then move, by 1.5 amu^½ Å in mass-weighted distance, and give 0.71 eV to phonons, so the emission peaks at 2.93 eV. Of that relaxation, 0.26 eV is the correction for the cell's size, mostly for the ions' polarisation beyond it. The motion and its forces are only those within the cell. By the forces that set off that motion, the phonons' mean energy is 122 meV, and so the Huang–Rhys factor is 5.8. That makes the band 0.69 eV wide at half its height in the cold, and 0.70 eV at 300 K. The two states' parabolas cross 3.0 eV up, which is the classical barrier to capture without light. Any error in HSE06's gap passes into these energies.", "At a charge of −3 the last electron lies on the host, is repelled by the defect, and is bound by less than the conduction-band bottom moves from r²SCAN to HSE06, so that charge isn't counted. Whether a charge more negative than −2 is stable isn't known, since that turns on an energy that this method can't give.", "These numbers aren't settled, and are only for information. With the Fermi level at the valence-band top, the formation energy came out at 17.90 eV at a charge of −3 and 23.32 eV at −4. Counted from the valence-band top, the runs put the level (+2/+1) at 0.29 eV and the level (−2/−3) at 4.99 eV.", "The size correction reaches 1.5 eV, so the energy at a charge of +2 is less sure. An electron that might trap itself beside it wasn't sought. Only the nearest neighbours are listed, so longer bonds may be left out. HSE06 often makes so wide a gap too narrow, by a few tenths of an eV or, in the widest, by over 2 eV, so levels may lie further from one edge or both than is given, and one just inside the true gap may be missed. The edges' error also passes into the formation energies of charged states, and of those with a shallow or localised carrier.", "The remaining notes are on the crystal's structure and ground state.", "The crystal lies 57 meV per atom above another structure of this formula, one from our own calculations in space group Cmc2_1."]}, "run_times": {"this_property": ["Our DFT code, r²SCAN single point (4 atoms, 243 k-points): 4 s on 4 vCPUs (AMD EPYC).", "Our DFT code, HSE06 single point with band energies (4 atoms, 147 k-points, bands at 4 k-points): 41 s on 16 vCPUs (AMD EPYC).", "Our DFT code, r²SCAN single point with band energies (4 atoms, 512 k-points, bands at 4 k-points): 4 s on 4 vCPUs (AMD EPYC).", "Our DFT code, r²SCAN DFPT Γ-point phonons, permittivity and Born charges with their ground state (4 atoms, 243 k-points, further k-points of its own for the field's response): 11 s on 4 vCPUs (AMD EPYC).", "pydefect, finite-size charge corrections, 27 runs: 2 to 10 s each on 4 vCPUs, summing to 2.6 min.", "Its runs, timed or not, include those on the perfect crystal, and any on an element, but not those behind its hull of competing phases."]}}